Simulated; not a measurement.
{"formula": "Np2N3", "space_group": "Ia-3", "property": "optical response and colour of a metal", "method": {"name": "r²SCAN", "program": "dft", "known_error": "In our tests on 21 metals, its reflectance near 633 nm missed the measured one by 4 percentage points in the median, but by 19 to 28 in copper, TiN and AuAl₂, and in an earlier test by 38 in VN."}, "notes": ["The spectrum is that of independent particles, without local fields or spin–orbit coupling. The free electrons' damping isn't calculated, but taken as 0.1 eV. The transitions between bands are smeared by 0.1 eV, and their lifetimes, which would smooth peaks and dips, are left out.", "A reflectance is a flat surface's at normal incidence, and the colour is that of its mirror reflection in daylight. They and ε are means over polarisations. The film is free-standing and has that mean ε, and the sunlight is AM1.5G. The sphere is far smaller than the wavelength, and a value for a range is a mean over photon energy. The dip is the lowest clear local minimum from 390 to 750 nm, and its place is only rough.", "These are the figures of the magnetic order that is given, and can change much with that order. The plasma energy and colour can be far off if the moments are false. Correlation, which makes the electrons of a narrow f band heavier, is left out, so the real plasma energies are probably lower. r²SCAN misplaces the f levels of Np, so the transitions from or to them are unreliable.", "The lowest plasmon is taken as the first energy at which ε₁ rises through zero with an ε₂ under 2, or under 5 if that zero is sharp. The strongest peak of energy loss can lie far higher. Over 8 eV ε₁ often grazes zero, so the plasmon can be many eV wide, and another zero could have counted. Its energy hasn't been tested against measurement.", "The remaining notes are on the crystal's structure and ground state.", "A partly filled 5f shell has several states in r²SCAN, and a calculation can end in one that is up to 0.1 eV per atom above the lowest, with another gap and another ranking of the magnetic orders. In our tests, r²SCAN's volumes for metals with moments on uranium, plutonium or americium ran from 6% too small to 15% too large.", "The ground state's moments on neptunium are the spins alone, without the orbital moments that spin–orbit coupling brings. The real moments on neptunium, and their order, may be quite different, and in many such metals they vanish.", "DFT can miss strong correlation in the 5f bands of neptunium, so the real states at the Fermi level may be quite different.", "r²SCAN can give a metal moments that are too large, or that the real one lacks, and can choose the wrong order."], "structure": {"cell": {"a": 10.697}, "sites": [["Np", "8a", 0, 0, 0], ["Np", "24d", 0.2773, 0, 0.25], ["N", "48e", 0.0993, 0.1312, 0.6323]], "relaxed_in": "r²SCAN", "starting_structure": "a measured one from the Crystallography Open Database"}, "values": {"unscreened_plasma_energy_of_free_electrons_eV": 0.57, "interband_onset_eV": null, "reflectance_percent": {"450 nm": 29, "550 nm": 27, "633 nm": 29, "650 nm": 29}, "permittivity_at_633_nm": {"ε1": 6.7, "ε2": 6.4}, "dip_in_reflectance": {"wavelength_nm": 520, "reflectance_percent": 27}, "interband_ε2": {"0.5 eV": 18, "0.75 eV": 15, "1 eV": 14, "1.25 eV": 10, "1.5 eV": 8.5, "2 eV": 6.4, "3 eV": 7.7, "5 eV": 7.4}, "colour_CIELAB": {"L*": 59, "a*": 4, "b*": -3, "C*": 4}, "sunlight_absorbed_by_an_opaque_piece_percent": 67, "daylight_through_a_10_nm_film_percent": 55, "absorption_of_a_small_sphere_in_water_um2_per_um3": {"400 to 700 nm": 10, "700 to 1350 nm": 7.5}, "mean_interband_ε2_from_800_to_2500_nm": 13}, "ground_state": {"method": "r²SCAN", "program": "dft", "energy_above_hull_meV_per_atom": 0, "magnetic_order": "ferromagnetic"}, "notes_on_the_results": {"notes": ["The mean ε₁ first rises through zero at 11.02 eV, but with an ε₂ of 3.2 that is too damped to count as a plasmon. With such a loss a zero counts only if its width is under a fifth of its energy, and this one's width is 9.09 eV. The lowest zero that is sharp, or has little loss, is the plasmon at 17.19 eV.", "Up to 8 eV, the mean ε₂ of the transitions between bands has a local peak of 8.4 at 3.5 eV. It is already over 1 at 0.3 eV, the lowest energy that is looked at, so no onset is given. A clear window, in which it stays under 1 just above the plasmon, is looked for only where the plasmon lies under 5 eV.", "The absorption of a small sphere of it in water has no strong, clear peak between 0.5 and 5 eV, but rises to 44 μm² per μm³ by 5 eV. The sphere's plasmon needs ε₁ near −3.5 and a small ε₂.", "The remaining notes are on the crystal's structure and ground state.", "Spin–orbit coupling takes the ground state's density of states at the Fermi level from 0.31 to 0.38 per eV per atom."]}, "run_times": {"this_property": ["r²SCAN single point with independent-particle optics (40 atoms, 256 k-points, 376 empty bands, k·p interpolation between the k-points, spin-polarised): 4.0 h on 16 vCPUs (AMD EPYC)."]}}